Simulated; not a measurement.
{"material": "amorphous Hf₀.₇Y₀.₃O₁.₃₅N₀.₃₄ on GaN", "family": "amorphous insulators on GaN and silicon carbide", "design": {"channel": "GaN", "host": "Hf", "guest": "Y", "share": 0.3, "nitrogen": 0.2}, "what": "one periodic stack of amorphous Hf₀.₇Y₀.₃O₁.₃₅N₀.₃₄ and GaN(0001), with two interfaces", "formula": "Ga120Hf28Y12H18N136O59", "method": "Quenched from the melt with the learned potential PET-MAD, and partly relaxed in r²SCAN with the channel's inner planes held. The barriers use this stack's line-up, HSE06 edges for the channel, and dielectric-dependent PBE0 edges for the vibrating glass. The channel is two mirrored halves, whose backs are capped with hydrogen and face each other across a gap.", "check_against_measurements": {"summary": "Barriers for holes were compared with 18 photoemission values from three groups, mostly of simple oxides on GaN. A change of insulator within one group's values was 0.63 eV off, against 1.03 eV for predicting no change, but among the metal oxides alone it was hardly better than predicting no change. Barriers for electrons failed the same check (1.6 eV off, no better than no change), and oxynitrides, the interface's own dipole and the other properties are unchecked.", "properties": {"barrier for holes": {"bar": "missed, with an error in a change of 0.63 eV, where 0.5 was allowed and predicting no change gives 1.03", "least_change_taken_as_resolved": "0.65 eV"}}, "failed": {"barrier for electrons": "an error in a change of 1.63 eV, against a bar of 0.50 and 1.60 for predicting no change"}}, "known_limit": "Against 12 measured cases on GaN and SiC, ten of this method's conduction edges were within about 0.8 eV, as often high as low. MgO's was about 3 eV too low, and that of an oxide of Al and Ti 1.5 eV too high. So a change in the barrier for electrons between insulators was no better than predicting none.", "caveats": ["By our own rule, a cell is partly crystallised if its cations' strongest Bragg peak is over half a perfect crystal's. Glassy ones have 0.15 to 0.4 of it, and some lie between.", "The hybrid's gaps of these glasses can miss those of real films by about 2 eV either way. Silica's is 9.9 eV against a measured 8.9 (Afanas'ev and Stesmans, 2000), and MgO's barriers on GaN are 2.3 eV for holes and 0.1 for electrons, against a measured 1.2 and 2.8 (Supardan and colleagues, 2019)."], "against_photoemission": "This very pair wasn't compared. In the check's HfO₂ on GaN, the barrier for holes is 0.31 eV above the median of 2 series of measurements (whose values span 1.3 eV). Nitrogen moves the valence edge, and this design may miss by another amount.", "quench_ps": 13.8, "partly_crystallised": false, "strongest_bragg_peak_of_the_cations": 0.289, "barriers_ev": {"electrons": 0.89, "holes": 0.6}, "r2scan_gap_at_one_k_point_ev": 1.856, "largest_force_left_ev_angstrom": 0.045, "structure_from_learned_potential": {"lattice_angstrom": [[9.567, 5.524, 0.0], [-9.567, 5.524, 0.0], [0.0, 0.0, 44.846]], "sites_fractional": [["Ga", 0.9999, 0.5019, 0.6256], ["Ga", 0.1717, 0.8384, 0.6239], ["Ga", 0.0017, 0.0032, 0.6266], ["Ga", 0.1657, 0.3362, 0.6257], ["Ga", 0.3325, 0.6686, 0.6221], ["Ga", 0.3361, 0.1731, 0.6283], ["Ga", 0.502, 0.5027, 0.6258], ["Ga", 0.6641, 0.8368, 0.6259], ["Ga", 0.5002, 0.0052, 0.622], ["Ga", 0.6661, 0.3403, 0.6265], ["Ga", 0.8389, 0.6764, 0.6252], ["Ga", 0.8366, 0.1705, 0.6283], ["N", 0.1652, 0.668, 0.6107], ["N", 0.3348, 0.0087, 0.6108], ["N", 0.1673, 0.1698, 0.613], ["N", 0.3335, 0.5004, 0.6112], ["N", 0.4998, 0.8363, 0.6099], ["N", 0.4989, 0.3362, 0.6112], ["N", 0.6681, 0.6712, 0.6124], ["N", 0.8345, 0.0023, 0.6126], ["N", 0.6715, 0.1735, 0.6119], ["N", 0.8347, 0.5061, 0.6117], ["N", 0.0044, 0.8407, 0.6108], ["N", 0.0006, 0.3355, 0.6115], ["Ga", 0.1656, 0.6664, 0.5672], ["Ga", 0.3333, 0.0019, 0.5674], ["Ga", 0.1671, 0.1668, 0.5685], ["Ga", 0.3333, 0.4991, 0.5675], ["Ga", 0.5007, 0.8338, 0.5668], ["Ga", 0.4996, 0.3331, 0.568], ["Ga", 0.6668, 0.6671, 0.5681], ["Ga", 0.8339, 0.0007, 0.5685], ["Ga", 0.6687, 0.1687, 0.5681], ["Ga", 0.8333, 0.5005, 0.568], ["Ga", 0.0003, 0.8345, 0.5675], ["Ga", 0.9998, 0.3332, 0.568], ["N", 0.0, 0.5, 0.5535], ["N", 0.1667, 0.8333, 0.5535], ["N", 0.0, 0.0, 0.5535], ["N", 0.1667, 0.3333, 0.5535], ["N", 0.3333, 0.6667, 0.5535], ["N", 0.3333, 0.1667, 0.5535], ["N", 0.5, 0.5, 0.5535], ["N", 0.6667, 0.8333, 0.5535], ["N", 0.5, 0.0, 0.5535], ["N", 0.6667, 0.3333, 0.5535], ["N", 0.8333, 0.6667, 0.5535], ["N", 0.8333, 0.1667, 0.5535], ["Ga", 0.0, 0.5, 0.5098], ["Ga", 0.1667, 0.8333, 0.5098], ["Ga", 0.0, 0.0, 0.5098], ["Ga", 0.1667, 0.3333, 0.5098], ["Ga", 0.3333, 0.6667, 0.5098], ["Ga", 0.3333, 0.1667, 0.5098], ["Ga", 0.5, 0.5, 0.5098], ["Ga", 0.6667, 0.8333, 0.5098], ["Ga", 0.5, 0.0, 0.5098], ["Ga", 0.6667, 0.3333, 0.5098], ["Ga", 0.8333, 0.6667, 0.5098], ["Ga", 0.8333, 0.1667, 0.5098], ["N", 0.1667, 0.6667, 0.4955], ["N", 0.3333, 1.0, 0.4955], ["N", 0.1667, 0.1667, 0.4955], ["N", 0.3333, 0.5, 0.4955], ["N", 0.5, 0.8333, 0.4955], ["N", 0.5, 0.3333, 0.4955], ["N", 0.6667, 0.6667, 0.4955], ["N", 0.8333, 1.0, 0.4955], ["N", 0.6667, 0.1667, 0.4955], ["N", 0.8333, 0.5, 0.4955], ["N", 0.0, 0.8333, 0.4955], ["N", 1.0, 0.3333, 0.4955], ["Ga", 0.1667, 0.6667, 0.4519], ["Ga", 0.3333, 1.0, 0.4519], ["Ga", 0.1667, 0.1667, 0.4519], ["Ga", 0.3333, 0.5, 0.4519], ["Ga", 0.5, 0.8333, 0.4519], ["Ga", 0.5, 0.3333, 0.4519], ["Ga", 0.6667, 0.6667, 0.4519], ["Ga", 0.8333, 1.0, 0.4519], ["Ga", 0.6667, 0.1667, 0.4519], ["Ga", 0.8333, 0.5, 0.4519], ["Ga", 0.0, 0.8333, 0.4519], ["Ga", 1.0, 0.3333, 0.4519], ["N", 0.0, 0.5, 0.4376], ["N", 0.1667, 0.8333, 0.4376], ["N", 0.0, 0.0, 0.4376], ["N", 0.1667, 0.3333, 0.4376], ["N", 0.3333, 0.6667, 0.4376], ["N", 0.3333, 0.1667, 0.4376], ["N", 0.5, 0.5, 0.4376], ["N", 0.6667, 0.8333, 0.4376], ["N", 0.5, 0.0, 0.4376], ["N", 0.6667, 0.3333, 0.4376], ["N", 0.8333, 0.6667, 0.4376], ["N", 0.8333, 0.1667, 0.4376], ["Ga", 0.0, 0.5, 0.394], ["Ga", 0.1667, 0.8333, 0.394], ["Ga", 0.0, 0.0, 0.394], ["Ga", 0.1667, 0.3333, 0.394], ["Ga", 0.3333, 0.6667, 0.394], ["Ga", 0.3333, 0.1667, 0.394], ["Ga", 0.5, 0.5, 0.394], ["Ga", 0.6667, 0.8333, 0.394], ["Ga", 0.5, 0.0, 0.394], ["Ga", 0.6667, 0.3333, 0.394], ["Ga", 0.8333, 0.6667, 0.394], ["Ga", 0.8333, 0.1667, 0.394], ["N", 0.1667, 0.6667, 0.3797], ["N", 0.3333, 1.0, 0.3797], ["N", 0.1667, 0.1667, 0.3797], ["N", 0.3333, 0.5, 0.3797], ["N", 0.5, 0.8333, 0.3797], ["N", 0.5, 0.3333, 0.3797], ["N", 0.6667, 0.6667, 0.3797], ["N", 0.8333, 1.0, 0.3797], ["N", 0.6667, 0.1667, 0.3797], ["N", 0.8333, 0.5, 0.3797], ["N", 0.0, 0.8333, 0.3797], ["N", 1.0, 0.3333, 0.3797], ["H", 0.3333, 1.0, 0.357], ["H", 0.1667, 0.1667, 0.357], ["H", 0.3333, 0.5, 0.357], ["H", 0.5, 0.8333, 0.357], ["H", 0.6667, 0.6667, 0.357], ["H", 0.6667, 0.1667, 0.357], ["H", 0.8333, 0.5, 0.357], ["H", 0.0, 0.8333, 0.357], ["H", 1.0, 0.3333, 0.357], ["Ga", 0.0008, 0.4943, 0.9997], ["Ga", 0.1584, 0.8234, 0.0018], ["Ga", 0.0012, 0.0019, 0.0012], ["Ga", 0.1681, 0.3339, 0.9994], ["Ga", 0.338, 0.6688, 0.9986], ["Ga", 0.3314, 0.1614, 0.0021], ["Ga", 0.4972, 0.4937, 0.9996], ["Ga", 0.6648, 0.8315, 0.0011], ["Ga", 0.503, 0.9986, 0.9981], ["Ga", 0.662, 0.3313, 0.9995], ["Ga", 0.8301, 0.6657, 0.0007], ["Ga", 0.8339, 0.1624, 0.9965], ["N", 0.1684, 0.6617, 0.0139], ["N", 0.331, 0.9921, 0.0138], ["N", 0.168, 0.1684, 0.0144], ["N", 0.3345, 0.5009, 0.0136], ["N", 0.4999, 0.8335, 0.0143], ["N", 0.4974, 0.3301, 0.015], ["N", 0.6618, 0.6617, 0.014], ["N", 0.8314, 0.9977, 0.0146], ["N", 0.6664, 0.1662, 0.0131], ["N", 0.8324, 0.4981, 0.013], ["N", 0.9971, 0.8313, 0.0151], ["N", 0.9997, 0.3287, 0.0139], ["Ga", 0.1673, 0.6655, 0.0578], ["Ga", 0.3338, 0.9987, 0.0577], ["Ga", 0.1668, 0.1675, 0.0581], ["Ga", 0.3335, 0.5003, 0.0574], ["Ga", 0.4997, 0.8335, 0.0578], ["Ga", 0.5003, 0.3335, 0.0583], ["Ga", 0.6658, 0.6659, 0.0579], ["Ga", 0.833, 0.0006, 0.0577], ["Ga", 0.6671, 0.1664, 0.0569], ["Ga", 0.8333, 0.4994, 0.0574], ["Ga", 0.9996, 0.8333, 0.0584], ["Ga", 0.9996, 0.332, 0.0573], ["N", 0.0, 0.5, 0.0722], ["N", 0.1667, 0.8333, 0.0722], ["N", 0.0, 0.0, 0.0722], ["N", 0.1667, 0.3333, 0.0722], ["N", 0.3333, 0.6667, 0.0722], ["N", 0.3333, 0.1667, 0.0722], ["N", 0.5, 0.5, 0.0722], ["N", 0.6667, 0.8333, 0.0722], ["N", 0.5, 0.0, 0.0722], ["N", 0.6667, 0.3333, 0.0722], ["N", 0.8333, 0.6667, 0.0722], ["N", 0.8333, 0.1667, 0.0722], ["Ga", 0.0, 0.5, 0.1158], ["Ga", 0.1667, 0.8333, 0.1158], ["Ga", 0.0, 0.0, 0.1158], ["Ga", 0.1667, 0.3333, 0.1158], ["Ga", 0.3333, 0.6667, 0.1158], ["Ga", 0.3333, 0.1667, 0.1158], ["Ga", 0.5, 0.5, 0.1158], ["Ga", 0.6667, 0.8333, 0.1158], ["Ga", 0.5, 0.0, 0.1158], ["Ga", 0.6667, 0.3333, 0.1158], ["Ga", 0.8333, 0.6667, 0.1158], ["Ga", 0.8333, 0.1667, 0.1158], ["N", 0.1667, 0.6667, 0.1301], ["N", 0.3333, 1.0, 0.1301], ["N", 0.1667, 0.1667, 0.1301], ["N", 0.3333, 0.5, 0.1301], ["N", 0.5, 0.8333, 0.1301], ["N", 0.5, 0.3333, 0.1301], ["N", 0.6667, 0.6667, 0.1301], ["N", 0.8333, 1.0, 0.1301], ["N", 0.6667, 0.1667, 0.1301], ["N", 0.8333, 0.5, 0.1301], ["N", 0.0, 0.8333, 0.1301], ["N", 1.0, 0.3333, 0.1301], ["Ga", 0.1667, 0.6667, 0.1737], ["Ga", 0.3333, 1.0, 0.1737], ["Ga", 0.1667, 0.1667, 0.1737], ["Ga", 0.3333, 0.5, 0.1737], ["Ga", 0.5, 0.8333, 0.1737], ["Ga", 0.5, 0.3333, 0.1737], ["Ga", 0.6667, 0.6667, 0.1737], ["Ga", 0.8333, 1.0, 0.1737], ["Ga", 0.6667, 0.1667, 0.1737], ["Ga", 0.8333, 0.5, 0.1737], ["Ga", 0.0, 0.8333, 0.1737], ["Ga", 1.0, 0.3333, 0.1737], ["N", 0.0, 0.5, 0.188], ["N", 0.1667, 0.8333, 0.188], ["N", 0.0, 0.0, 0.188], ["N", 0.1667, 0.3333, 0.188], ["N", 0.3333, 0.6667, 0.188], ["N", 0.3333, 0.1667, 0.188], ["N", 0.5, 0.5, 0.188], ["N", 0.6667, 0.8333, 0.188], ["N", 0.5, 0.0, 0.188], ["N", 0.6667, 0.3333, 0.188], ["N", 0.8333, 0.6667, 0.188], ["N", 0.8333, 0.1667, 0.188], ["Ga", 0.0, 0.5, 0.2317], ["Ga", 0.1667, 0.8333, 0.2317], ["Ga", 0.0, 0.0, 0.2317], ["Ga", 0.1667, 0.3333, 0.2317], ["Ga", 0.3333, 0.6667, 0.2317], ["Ga", 0.3333, 0.1667, 0.2317], ["Ga", 0.5, 0.5, 0.2317], ["Ga", 0.6667, 0.8333, 0.2317], ["Ga", 0.5, 0.0, 0.2317], ["Ga", 0.6667, 0.3333, 0.2317], ["Ga", 0.8333, 0.6667, 0.2317], ["Ga", 0.8333, 0.1667, 0.2317], ["N", 0.1667, 0.6667, 0.2459], ["N", 0.3333, 1.0, 0.2459], ["N", 0.1667, 0.1667, 0.2459], ["N", 0.3333, 0.5, 0.2459], ["N", 0.5, 0.8333, 0.2459], ["N", 0.5, 0.3333, 0.2459], ["N", 0.6667, 0.6667, 0.2459], ["N", 0.8333, 1.0, 0.2459], ["N", 0.6667, 0.1667, 0.2459], ["N", 0.8333, 0.5, 0.2459], ["N", 0.0, 0.8333, 0.2459], ["N", 1.0, 0.3333, 0.2459], ["H", 0.3333, 1.0, 0.2687], ["H", 0.1667, 0.1667, 0.2687], ["H", 0.3333, 0.5, 0.2687], ["H", 0.5, 0.8333, 0.2687], ["H", 0.6667, 0.6667, 0.2687], ["H", 0.6667, 0.1667, 0.2687], ["H", 0.8333, 0.5, 0.2687], ["H", 0.0, 0.8333, 0.2687], ["H", 1.0, 0.3333, 0.2687], ["O", 0.1959, 0.4798, 0.9001], ["Y", 0.4452, 0.0326, 0.8755], ["Hf", 0.9968, 0.3465, 0.6952], ["O", 0.1888, 0.3644, 0.9576], ["Hf", 0.6917, 0.3405, 0.7514], ["O", 0.6211, 0.6885, 0.8334], ["O", 0.6263, 0.3274, 0.9578], ["O", 0.3415, 0.6695, 0.6639], ["O", 0.8493, 0.8295, 0.7275], ["O", 0.6292, 0.0319, 0.8945], ["N", 0.2201, 0.0489, 0.79], ["O", 0.2464, 0.311, 0.7869], ["O", 0.833, 0.3467, 0.7185], ["O", 0.9742, 0.2092, 0.885], ["N", 0.1511, 0.9876, 0.7275], ["Y", 0.007, 0.5467, 0.8068], ["O", 0.0103, 0.0004, 0.6704], ["N", 0.3445, 0.376, 0.7215], ["Hf", 0.8507, 0.8605, 0.939], ["O", 0.2296, 0.2164, 0.8456], ["O", 0.6258, 0.827, 0.7772], ["N", 0.8903, 0.9195, 0.849], ["N", 0.3253, 0.7916, 0.8413], ["Hf", 0.9374, 0.7629, 0.8665], ["Hf", 0.0507, 0.8486, 0.6904], ["N", 0.5092, 0.1943, 0.7244], ["N", 0.1837, 0.5119, 0.7197], ["Y", 0.6816, 0.5243, 0.806], ["Hf", 0.7457, 0.4106, 0.8731], ["Hf", 0.3739, 0.2513, 0.8101], ["O", 0.092, 0.4461, 0.7767], ["O", 0.7551, 0.2002, 0.7753], ["Hf", 0.2642, 0.8996, 0.8112], ["O", 0.5236, 0.4039, 0.8409], ["O", 0.0023, 0.2025, 0.8254], ["Y", 0.6824, 0.192, 0.9335], ["O", 0.1386, 0.8014, 0.9597], ["Hf", 0.0135, 0.8687, 0.7617], ["O", 0.859, 0.4036, 0.9062], ["Hf", 0.4679, 0.8386, 0.6873], ["O", 0.3795, 0.6812, 0.9564], ["Hf", 0.2239, 0.6609, 0.8765], ["O", 0.6882, 0.9886, 0.8301], ["O", 0.009, 0.4976, 0.9587], ["Y", 0.1716, 0.1757, 0.7016], ["Hf", 0.1365, 0.3426, 0.8565], ["O", 0.8606, 0.5805, 0.8391], ["Hf", 0.5013, 0.3501, 0.6963], ["O", 0.7992, 0.7275, 0.7818], ["Hf", 0.1713, 0.6705, 0.7414], ["O", 0.6648, 0.8266, 0.9591], ["O", 0.6441, 0.8477, 0.6671], ["Hf", 0.2993, 0.4657, 0.7584], ["O", 0.579, 0.2752, 0.897], ["O", 0.4872, 0.4978, 0.6673], ["O", 0.7496, 0.9006, 0.9048], ["O", 0.9599, 0.8217, 0.9083], ["Hf", 0.4578, 0.2897, 0.9316], ["O", 0.9477, 0.9965, 0.786], ["O", 0.3437, 0.5179, 0.8483], ["O", 0.1849, 0.8488, 0.6645], ["Y", 0.8198, 0.9822, 0.6966], ["Hf", 0.3081, 0.9531, 0.9408], ["O", 0.8274, 0.4861, 0.7795], ["Hf", 0.655, 0.6644, 0.7435], ["O", 0.7176, 0.2648, 0.843], ["O", 0.8277, 0.6833, 0.9591], ["O", 0.4924, 0.9965, 0.6635], ["O", 0.1663, 0.3486, 0.669], ["Hf", 0.3351, 0.5138, 0.6913], ["N", 0.339, 0.8496, 0.7243], ["Y", 0.9664, 0.2201, 0.7755], ["O", 0.3352, 0.197, 0.6698], ["Hf", 0.5468, 0.8526, 0.9272], ["O", 0.4183, 0.0976, 0.8321], ["N", 0.6516, 0.3522, 0.6681], ["N", 0.1153, 0.7586, 0.7799], ["O", 0.001, 0.0041, 0.9606], ["Y", 0.0083, 0.3298, 0.9307], ["Hf", 0.4989, 0.8675, 0.7533], ["Y", 0.9598, 0.6275, 0.9324], ["O", 0.4824, 0.6721, 0.9016], ["O", 0.345, 0.8345, 0.9065], ["Hf", 0.0756, 0.0515, 0.8248], ["O", 0.723, 0.5861, 0.8841], ["Hf", 0.6097, 0.1471, 0.8075], ["O", 0.3355, 0.0841, 0.9078], ["Y", 0.6547, 0.1705, 0.689], ["O", 0.991, 0.4884, 0.667], ["N", 0.4462, 0.9754, 0.7815], ["Y", 0.4287, 0.6898, 0.8163], ["Y", 0.8362, 0.5278, 0.6915], ["O", 0.09, 0.4916, 0.8467], ["O", 0.6304, 0.9788, 0.7179], ["O", 0.5022, 0.5472, 0.7758], ["Hf", 0.8024, 0.0347, 0.8709], ["O", 0.3317, 0.1389, 0.9609], ["N", 0.6662, 0.4978, 0.7271], ["Hf", 0.3491, 0.5129, 0.9332], ["O", 0.0158, 0.6929, 0.7207], ["O", 0.1121, 0.8917, 0.8416], ["Hf", 0.7612, 0.8648, 0.8108], ["O", 0.9921, 0.187, 0.7247], ["O", 0.4044, 0.3993, 0.9024], ["Hf", 0.3466, 0.0398, 0.7472], ["O", 0.0597, 0.6786, 0.8853], ["N", 0.5508, 0.2831, 0.7874], ["O", 0.8746, 0.7098, 0.6664], ["N", 0.8371, 0.1659, 0.9552], ["O", 0.5027, 0.6919, 0.7196], ["N", 0.8508, 0.1757, 0.6705], ["Hf", 0.5239, 0.5457, 0.8709], ["O", 0.3388, 0.6739, 0.7707], ["O", 0.4713, 0.4578, 0.9578], ["N", 0.4978, 0.9865, 0.9547]]}, "structure_after_r2scan": {"lattice_angstrom": [[9.567, 5.524, 0.0], [-9.567, 5.524, 0.0], [0.0, 0.0, 44.846]], "sites_fractional": [["Ga", 0.0009, 0.5005, 0.6259], ["Ga", 0.1728, 0.8378, 0.624], ["Ga", 0.0028, 0.0017, 0.6269], ["Ga", 0.1671, 0.3355, 0.626], ["Ga", 0.3336, 0.6676, 0.6224], ["Ga", 0.3368, 0.1722, 0.6283], ["Ga", 0.5029, 0.5013, 0.626], ["Ga", 0.6649, 0.8357, 0.626], ["Ga", 0.501, 0.004, 0.6222], ["Ga", 0.6668, 0.339, 0.6268], ["Ga", 0.84, 0.6752, 0.6254], ["Ga", 0.8384, 0.1692, 0.6286], ["N", 0.1663, 0.6671, 0.6109], ["N", 0.3359, 0.008, 0.6108], ["N", 0.168, 0.169, 0.6129], ["N", 0.3347, 0.4998, 0.6113], ["N", 0.5005, 0.8353, 0.61], ["N", 0.4997, 0.3352, 0.6112], ["N", 0.6691, 0.67, 0.6124], ["N", 0.8357, 0.0008, 0.6126], ["N", 0.6723, 0.1722, 0.612], ["N", 0.836, 0.5053, 0.6118], ["N", 0.0054, 0.8397, 0.6108], ["N", 0.0021, 0.3349, 0.6115], ["Ga", 0.1657, 0.6662, 0.5674], ["Ga", 0.3335, 0.002, 0.5675], ["Ga", 0.1671, 0.1668, 0.5686], ["Ga", 0.3334, 0.499, 0.5677], ["Ga", 0.5007, 0.8337, 0.5669], ["Ga", 0.4997, 0.333, 0.5681], ["Ga", 0.6669, 0.667, 0.5683], ["Ga", 0.834, 0.0006, 0.5686], ["Ga", 0.6689, 0.1686, 0.5683], ["Ga", 0.8335, 0.5005, 0.5682], ["Ga", 0.0004, 0.8345, 0.5676], ["Ga", 0.0, 0.3332, 0.5682], ["N", 0.0, 0.5, 0.5535], ["N", 0.1667, 0.8333, 0.5535], ["N", 0.0, 0.0, 0.5535], ["N", 0.1667, 0.3333, 0.5535], ["N", 0.3333, 0.6667, 0.5535], ["N", 0.3333, 0.1667, 0.5535], ["N", 0.5, 0.5, 0.5535], ["N", 0.6667, 0.8333, 0.5535], ["N", 0.5, 0.0, 0.5535], ["N", 0.6667, 0.3333, 0.5535], ["N", 0.8333, 0.6667, 0.5535], ["N", 0.8333, 0.1667, 0.5535], ["Ga", 0.0, 0.5, 0.5098], ["Ga", 0.1667, 0.8333, 0.5098], ["Ga", 0.0, 0.0, 0.5098], ["Ga", 0.1667, 0.3333, 0.5098], ["Ga", 0.3333, 0.6667, 0.5098], ["Ga", 0.3333, 0.1667, 0.5098], ["Ga", 0.5, 0.5, 0.5098], ["Ga", 0.6667, 0.8333, 0.5098], ["Ga", 0.5, 0.0, 0.5098], ["Ga", 0.6667, 0.3333, 0.5098], ["Ga", 0.8333, 0.6667, 0.5098], ["Ga", 0.8333, 0.1667, 0.5098], ["N", 0.1667, 0.6667, 0.4955], ["N", 0.3333, 1.0, 0.4955], ["N", 0.1667, 0.1667, 0.4955], ["N", 0.3333, 0.5, 0.4955], ["N", 0.5, 0.8333, 0.4955], ["N", 0.5, 0.3333, 0.4955], ["N", 0.6667, 0.6667, 0.4955], ["N", 0.8333, 1.0, 0.4955], ["N", 0.6667, 0.1667, 0.4955], ["N", 0.8333, 0.5, 0.4955], ["N", 0.0, 0.8333, 0.4955], ["N", 1.0, 0.3333, 0.4955], ["Ga", 0.1667, 0.6667, 0.4519], ["Ga", 0.3333, 1.0, 0.4519], ["Ga", 0.1667, 0.1667, 0.4519], ["Ga", 0.3333, 0.5, 0.4519], ["Ga", 0.5, 0.8333, 0.4519], ["Ga", 0.5, 0.3333, 0.4519], ["Ga", 0.6667, 0.6667, 0.4519], ["Ga", 0.8333, 1.0, 0.4519], ["Ga", 0.6667, 0.1667, 0.4519], ["Ga", 0.8333, 0.5, 0.4519], ["Ga", 0.0, 0.8333, 0.4519], ["Ga", 1.0, 0.3333, 0.4519], ["N", 0.0, 0.5, 0.4376], ["N", 0.1667, 0.8333, 0.4376], ["N", 0.0, 0.0, 0.4376], ["N", 0.1667, 0.3333, 0.4376], ["N", 0.3333, 0.6667, 0.4376], ["N", 0.3333, 0.1667, 0.4376], ["N", 0.5, 0.5, 0.4376], ["N", 0.6667, 0.8333, 0.4376], ["N", 0.5, 0.0, 0.4376], ["N", 0.6667, 0.3333, 0.4376], ["N", 0.8333, 0.6667, 0.4376], ["N", 0.8333, 0.1667, 0.4376], ["Ga", 0.0, 0.5, 0.394], ["Ga", 0.1667, 0.8333, 0.394], ["Ga", 0.0, 0.0, 0.394], ["Ga", 0.1667, 0.3333, 0.394], ["Ga", 0.3333, 0.6667, 0.394], ["Ga", 0.3333, 0.1667, 0.394], ["Ga", 0.5, 0.5, 0.394], ["Ga", 0.6667, 0.8333, 0.394], ["Ga", 0.5, 0.0, 0.394], ["Ga", 0.6667, 0.3333, 0.394], ["Ga", 0.8333, 0.6667, 0.394], ["Ga", 0.8333, 0.1667, 0.394], ["N", 0.1667, 0.6667, 0.3797], ["N", 0.3333, 1.0, 0.3797], ["N", 0.1667, 0.1667, 0.3797], ["N", 0.3333, 0.5, 0.3797], ["N", 0.5, 0.8333, 0.3797], ["N", 0.5, 0.3333, 0.3797], ["N", 0.6667, 0.6667, 0.3797], ["N", 0.8333, 1.0, 0.3797], ["N", 0.6667, 0.1667, 0.3797], ["N", 0.8333, 0.5, 0.3797], ["N", 0.0, 0.8333, 0.3797], ["N", 1.0, 0.3333, 0.3797], ["H", 0.3333, 1.0, 0.357], ["H", 0.1667, 0.1667, 0.357], ["H", 0.3333, 0.5, 0.357], ["H", 0.5, 0.8333, 0.357], ["H", 0.6667, 0.6667, 0.357], ["H", 0.6667, 0.1667, 0.357], ["H", 0.8333, 0.5, 0.357], ["H", 0.0, 0.8333, 0.357], ["H", 1.0, 0.3333, 0.357], ["Ga", 0.0003, 0.4944, 0.9998], ["Ga", 0.1578, 0.8231, 0.0015], ["Ga", 0.0001, 0.0011, 0.001], ["Ga", 0.1672, 0.3339, 0.9995], ["Ga", 0.3377, 0.6682, 0.9986], ["Ga", 0.33, 0.16, 0.0019], ["Ga", 0.4959, 0.4927, 0.9997], ["Ga", 0.6641, 0.8312, 0.001], ["Ga", 0.5008, 0.9973, 0.9979], ["Ga", 0.6606, 0.3311, 0.9999], ["Ga", 0.8293, 0.6655, 0.0007], ["Ga", 0.8332, 0.1625, 0.997], ["N", 0.1683, 0.6618, 0.0139], ["N", 0.3298, 0.9914, 0.014], ["N", 0.167, 0.1678, 0.0143], ["N", 0.3339, 0.5007, 0.0138], ["N", 0.4995, 0.833, 0.0143], ["N", 0.4956, 0.3291, 0.0151], ["N", 0.6608, 0.6611, 0.014], ["N", 0.8309, 0.9969, 0.0147], ["N", 0.6648, 0.1656, 0.0132], ["N", 0.8316, 0.4979, 0.0131], ["N", 0.9967, 0.831, 0.0151], ["N", 0.9996, 0.3291, 0.0142], ["Ga", 0.1674, 0.6656, 0.0576], ["Ga", 0.3336, 0.9985, 0.0577], ["Ga", 0.1666, 0.1674, 0.0579], ["Ga", 0.3333, 0.5004, 0.0574], ["Ga", 0.4997, 0.8336, 0.0577], ["Ga", 0.4999, 0.3333, 0.0582], ["Ga", 0.6656, 0.6659, 0.0578], ["Ga", 0.8329, 0.0004, 0.0577], ["Ga", 0.6667, 0.1662, 0.0569], ["Ga", 0.8332, 0.4995, 0.0574], ["Ga", 0.9996, 0.8333, 0.0582], ["Ga", 0.9996, 0.3322, 0.0574], ["N", 0.0, 0.5, 0.0722], ["N", 0.1667, 0.8333, 0.0722], ["N", 0.0, 0.0, 0.0722], ["N", 0.1667, 0.3333, 0.0722], ["N", 0.3333, 0.6667, 0.0722], ["N", 0.3333, 0.1667, 0.0722], ["N", 0.5, 0.5, 0.0722], ["N", 0.6667, 0.8333, 0.0722], ["N", 0.5, 0.0, 0.0722], ["N", 0.6667, 0.3333, 0.0722], ["N", 0.8333, 0.6667, 0.0722], ["N", 0.8333, 0.1667, 0.0722], ["Ga", 0.0, 0.5, 0.1158], ["Ga", 0.1667, 0.8333, 0.1158], ["Ga", 0.0, 0.0, 0.1158], ["Ga", 0.1667, 0.3333, 0.1158], ["Ga", 0.3333, 0.6667, 0.1158], ["Ga", 0.3333, 0.1667, 0.1158], ["Ga", 0.5, 0.5, 0.1158], ["Ga", 0.6667, 0.8333, 0.1158], ["Ga", 0.5, 0.0, 0.1158], ["Ga", 0.6667, 0.3333, 0.1158], ["Ga", 0.8333, 0.6667, 0.1158], ["Ga", 0.8333, 0.1667, 0.1158], ["N", 0.1667, 0.6667, 0.1301], ["N", 0.3333, 1.0, 0.1301], ["N", 0.1667, 0.1667, 0.1301], ["N", 0.3333, 0.5, 0.1301], ["N", 0.5, 0.8333, 0.1301], ["N", 0.5, 0.3333, 0.1301], ["N", 0.6667, 0.6667, 0.1301], ["N", 0.8333, 1.0, 0.1301], ["N", 0.6667, 0.1667, 0.1301], ["N", 0.8333, 0.5, 0.1301], ["N", 0.0, 0.8333, 0.1301], ["N", 1.0, 0.3333, 0.1301], ["Ga", 0.1667, 0.6667, 0.1737], ["Ga", 0.3333, 1.0, 0.1737], ["Ga", 0.1667, 0.1667, 0.1737], ["Ga", 0.3333, 0.5, 0.1737], ["Ga", 0.5, 0.8333, 0.1737], ["Ga", 0.5, 0.3333, 0.1737], ["Ga", 0.6667, 0.6667, 0.1737], ["Ga", 0.8333, 1.0, 0.1737], ["Ga", 0.6667, 0.1667, 0.1737], ["Ga", 0.8333, 0.5, 0.1737], ["Ga", 0.0, 0.8333, 0.1737], ["Ga", 1.0, 0.3333, 0.1737], ["N", 0.0, 0.5, 0.188], ["N", 0.1667, 0.8333, 0.188], ["N", 0.0, 0.0, 0.188], ["N", 0.1667, 0.3333, 0.188], ["N", 0.3333, 0.6667, 0.188], ["N", 0.3333, 0.1667, 0.188], ["N", 0.5, 0.5, 0.188], ["N", 0.6667, 0.8333, 0.188], ["N", 0.5, 0.0, 0.188], ["N", 0.6667, 0.3333, 0.188], ["N", 0.8333, 0.6667, 0.188], ["N", 0.8333, 0.1667, 0.188], ["Ga", 0.0, 0.5, 0.2317], ["Ga", 0.1667, 0.8333, 0.2317], ["Ga", 0.0, 0.0, 0.2317], ["Ga", 0.1667, 0.3333, 0.2317], ["Ga", 0.3333, 0.6667, 0.2317], ["Ga", 0.3333, 0.1667, 0.2317], ["Ga", 0.5, 0.5, 0.2317], ["Ga", 0.6667, 0.8333, 0.2317], ["Ga", 0.5, 0.0, 0.2317], ["Ga", 0.6667, 0.3333, 0.2317], ["Ga", 0.8333, 0.6667, 0.2317], ["Ga", 0.8333, 0.1667, 0.2317], ["N", 0.1667, 0.6667, 0.2459], ["N", 0.3333, 1.0, 0.2459], ["N", 0.1667, 0.1667, 0.2459], ["N", 0.3333, 0.5, 0.2459], ["N", 0.5, 0.8333, 0.2459], ["N", 0.5, 0.3333, 0.2459], ["N", 0.6667, 0.6667, 0.2459], ["N", 0.8333, 1.0, 0.2459], ["N", 0.6667, 0.1667, 0.2459], ["N", 0.8333, 0.5, 0.2459], ["N", 0.0, 0.8333, 0.2459], ["N", 1.0, 0.3333, 0.2459], ["H", 0.3333, 1.0, 0.2687], ["H", 0.1667, 0.1667, 0.2687], ["H", 0.3333, 0.5, 0.2687], ["H", 0.5, 0.8333, 0.2687], ["H", 0.6667, 0.6667, 0.2687], ["H", 0.6667, 0.1667, 0.2687], ["H", 0.8333, 0.5, 0.2687], ["H", 0.0, 0.8333, 0.2687], ["H", 1.0, 0.3333, 0.2687], ["O", 0.1934, 0.4771, 0.9006], ["Y", 0.4549, 0.0473, 0.8755], ["Hf", 0.9992, 0.3435, 0.6956], ["O", 0.186, 0.3634, 0.9579], ["Hf", 0.6939, 0.3363, 0.7519], ["O", 0.6199, 0.68, 0.8338], ["O", 0.6228, 0.3233, 0.9586], ["O", 0.344, 0.6673, 0.664], ["O", 0.8507, 0.826, 0.7277], ["O", 0.6288, 0.031, 0.8957], ["N", 0.2122, 0.0418, 0.7899], ["O", 0.2416, 0.3055, 0.7867], ["O", 0.8356, 0.3426, 0.7189], ["O", 0.9721, 0.204, 0.8858], ["N", 0.1529, 0.9836, 0.7273], ["Y", 0.0099, 0.5479, 0.8071], ["O", 0.0114, 0.9964, 0.6702], ["N", 0.3468, 0.3715, 0.7214], ["Hf", 0.848, 0.8571, 0.9387], ["O", 0.2275, 0.2138, 0.8459], ["O", 0.6242, 0.8179, 0.7776], ["N", 0.8868, 0.9156, 0.8498], ["N", 0.3145, 0.7793, 0.8402], ["Hf", 0.9323, 0.7561, 0.8666], ["Hf", 0.0529, 0.8438, 0.6906], ["N", 0.5116, 0.1891, 0.7243], ["N", 0.186, 0.5063, 0.7199], ["Y", 0.6782, 0.5185, 0.806], ["Hf", 0.7442, 0.404, 0.8733], ["Hf", 0.3714, 0.2454, 0.8099], ["O", 0.0908, 0.4461, 0.7766], ["O", 0.7545, 0.1946, 0.7763], ["Hf", 0.2604, 0.8939, 0.8112], ["O", 0.5201, 0.3967, 0.8414], ["O", 0.9981, 0.1992, 0.8261], ["Y", 0.6807, 0.1891, 0.9345], ["O", 0.137, 0.7996, 0.9596], ["Hf", 0.0187, 0.8727, 0.7629], ["O", 0.8562, 0.3982, 0.9065], ["Hf", 0.4685, 0.8366, 0.6876], ["O", 0.3779, 0.6788, 0.9566], ["Hf", 0.2213, 0.6568, 0.8766], ["O", 0.6788, 0.9753, 0.8307], ["O", 0.0062, 0.4957, 0.959], ["Y", 0.1721, 0.1716, 0.7015], ["Hf", 0.1329, 0.3384, 0.8572], ["O", 0.8552, 0.5696, 0.8397], ["Hf", 0.5026, 0.3452, 0.6966], ["O", 0.8012, 0.7236, 0.7824], ["Hf", 0.1722, 0.6642, 0.7417], ["O", 0.6637, 0.8262, 0.9592], ["O", 0.6459, 0.846, 0.6669], ["Hf", 0.3031, 0.4614, 0.7584], ["O", 0.5785, 0.2747, 0.8983], ["O", 0.4891, 0.4945, 0.6673], ["O", 0.7466, 0.8968, 0.9047], ["O", 0.9559, 0.8167, 0.9082], ["Hf", 0.4541, 0.2859, 0.932], ["O", 0.9448, 0.9938, 0.7871], ["O", 0.3409, 0.5161, 0.8489], ["O", 0.1883, 0.8483, 0.6644], ["Y", 0.8211, 0.9773, 0.6968], ["Hf", 0.3048, 0.948, 0.9395], ["O", 0.8262, 0.4793, 0.7806], ["Hf", 0.6594, 0.662, 0.7439], ["O", 0.6958, 0.2388, 0.8465], ["O", 0.8256, 0.6814, 0.9593], ["O", 0.4946, 0.9939, 0.6635], ["O", 0.1692, 0.3473, 0.669], ["Hf", 0.3391, 0.5122, 0.6914], ["N", 0.342, 0.8467, 0.7247], ["Y", 0.9693, 0.2195, 0.7759], ["O", 0.3359, 0.1942, 0.6696], ["Hf", 0.5453, 0.8499, 0.9268], ["O", 0.411, 0.0911, 0.8315], ["N", 0.6537, 0.3478, 0.6683], ["N", 0.1142, 0.7552, 0.7793], ["O", 0.998, 0.0008, 0.9604], ["Y", 0.0055, 0.3266, 0.9308], ["Hf", 0.5022, 0.8638, 0.7536], ["Y", 0.9558, 0.6234, 0.9323], ["O", 0.4807, 0.6685, 0.9018], ["O", 0.3457, 0.835, 0.9057], ["Hf", 0.0729, 0.0476, 0.8257], ["O", 0.7195, 0.5781, 0.8849], ["Hf", 0.6051, 0.1385, 0.8074], ["O", 0.3344, 0.0844, 0.9076], ["Y", 0.6574, 0.1668, 0.6892], ["O", 0.992, 0.4842, 0.6671], ["N", 0.4447, 0.969, 0.7818], ["Y", 0.429, 0.6873, 0.8164], ["Y", 0.8379, 0.5242, 0.6918], ["O", 0.0829, 0.4843, 0.8474], ["O", 0.6323, 0.9743, 0.718], ["O", 0.5038, 0.5392, 0.7761], ["Hf", 0.7986, 0.0322, 0.8709], ["O", 0.3283, 0.1337, 0.961], ["N", 0.669, 0.4934, 0.7276], ["Hf", 0.3469, 0.5104, 0.9333], ["O", 0.022, 0.6854, 0.7191], ["O", 0.1047, 0.8832, 0.8411], ["Hf", 0.7598, 0.8587, 0.8114], ["O", 0.9934, 0.1831, 0.7247], ["O", 0.4014, 0.3958, 0.9029], ["Hf", 0.3488, 0.0337, 0.7465], ["O", 0.0573, 0.6749, 0.8857], ["N", 0.5496, 0.2771, 0.7877], ["O", 0.8761, 0.7057, 0.6663], ["N", 0.8361, 0.1651, 0.956], ["O", 0.5046, 0.6868, 0.7196], ["N", 0.8531, 0.172, 0.6706], ["Hf", 0.5213, 0.5395, 0.871], ["O", 0.341, 0.6695, 0.7704], ["O", 0.468, 0.4549, 0.9583], ["N", 0.4937, 0.9842, 0.9548]]}, "definitions": "The barrier for holes is the channel's valence edge less the insulator's, and that for electrons is the insulator's conduction edge less the channel's. By our own rule, the glass's valence edge passes over one filled level for every 20 anions, which in oxides usually puts it 0.2 to 0.7 eV under the highest, and with nitrogen can put it further. Its conduction edge passes over up to as many empty levels that are spread over fewer than ten atoms.", "run_times": ["r²SCAN and HSE06 on the channel's crystal (4 atoms): 11 s on 16 vCPUs (Intel Xeon).", "melt, quench and vibrations of the glass with PET-MAD, 6 runs (99 atoms): 637 to 1,018 s each on 4 vCPUs (Intel Xeon).", "r²SCAN relaxation of the glass in the DFT code, 6 runs (99 atoms): 242 to 584 s each on 16 vCPUs (Intel Xeon).", "levels of the glass in the DFT code, once with HSE06 and twice with dielectric-dependent PBE0, 6 runs (99 atoms): 622 to 1,097 s each on 16 vCPUs (Intel Xeon).", "melt and quench of the insulator on the channel with PET-MAD, 10 runs (283 atoms): 491 to 1,580 s each on 16 vCPUs (AMD EPYC, Intel Xeon).", "r²SCAN relaxation of the stack in the DFT code, 10 runs (373 atoms): 401 to 989 s each on 16 vCPUs (Intel Xeon)."]}